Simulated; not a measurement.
{"fragment": "H", "formula": "H", "covered_by": "NH*, 10 in the cell, or 9.8 a nm²", "face": "Ru(0001)", "about": "Part of a network of reactions for the thermal atomic layer deposition of Ru on itself. The slab was cut from the crystal at rev-vdW-DF2's lattice (a = 2.711, c = 4.276 Å), and is 6.4 Å thick, with its lowest 50% of atoms held. In rev-vdW-DF2's tests of this slab with Cl, CO and an adatom, a finer k-mesh than the energies' moved an energy of adsorption by up to 0.01 eV (0.5%), a wider cell (where the site was the same) by 0.01 eV (0.6%), and more held layers by 0.07 eV (3.3%), where the percentages are of those energies' mean size.", "method": "Plane-wave PAW DFT in our DFT code. rev-vdW-DF2 made the structures and vibrations, from starts that learned potentials proposed, and r²SCAN+rVV10, optB88-vdW and RPBE are single points on those structures. optB88-vdW is close kin to rev-vdW-DF2, so their agreement shows little. RPBE has no dispersion, so it binds large fragments too weakly, to the slab and to each other. A star marks what is adsorbed. Energies are electronic, with no zero-point energy unless they say so. PET-MAD ran with D3 dispersion. The slab is Ru64, with its lowest 32 atoms held, in a cell of 1.02 nm² by 22.5 Å, with a dipole correction. Its k-mesh is 2×2 shifted for structures and 3×3 shifted for energies, which are extrapolated from a Gaussian smearing of 0.2 eV. Each energy had a search for lower electronic states. rev-vdW-DF2's also tested for a magnet, and the other methods have spin only where it found one. In a bond or a structure the slab's atoms are marked (s) and the layer's (l), and z is from the slab's highest atom under the layer alone. Atoms count as bonded within 1.22 times the sum of their covalent radii plus 0.1 Å, and hollows of different stacking aren't told apart. Wavenumbers are with the slab held still, so by the reduced mass the stretch of a bond to one of its atoms is too low, by up to about half where that atom is much the lighter. The layer is held still too, so the stretch of a heavy atom's bond to one of its light atoms can be several times too low. The layer's copies are spectators, and whatever the equation names is added to them. Every structure has that same count, which stay whole on the slab but are arranged anew, and its energy is taken against the layer alone, as its own search arranged it, which needn't be the lowest way. What is added can squeeze the spectators into the rest of a small cell, which can cost more than on a wide face at this coverage. Only a metal atom that is added, bare or in a complex, may bond to spectators, and not if one of its ligands is their like. Any other bond to one counts as another species, and so as another step. Whether such a layer would form, or last at a process's temperature, isn't tested here.", "the_layer_alone_in_rev-vdW-DF2": {"copies_by_their_bonds": {"N to 3 Ru": 10}}, "known_errors": ["Against 9 binding energies of H, O and small molecules on Ru, Rh and Ir, derived from measurements, the mean absolute error was 0.33 eV (29% of the mean size) in rev-vdW-DF2, 0.49 (43%) in r²SCAN+rVV10, 0.33 (29%) in optB88-vdW and 0.29 (25%) in RPBE. In rev-vdW-DF2, all of them were too strong. RPBE's error is mostly that of NH₃ and two alkanes, which it binds too weakly or not at all. In rev-vdW-DF2, 7 differences between them of over 0.2 eV (0.61 on average) were 25% off, and 100% had the right sign. So rev-vdW-DF2 missed our pass mark (0.2 eV and 25%, with differences under 50% off and 85% right in sign). Trends between faces are barely tested. No measured case had a halogen, a precursor or a large ligand, or was on Mo or a compound.", "That check is of clean faces. Among spectators only two values were checked, water's binding among O on Ru and CO's barrier to burning among O on Rh (with 0.44 of a layer, against the measured 0.5), and the mean absolute error was 0.18 eV (20% of the mean size) in rev-vdW-DF2, 0.33 (37%) in r²SCAN+rVV10, 0.18 (21%) in optB88-vdW and 0.27 (30%) in RPBE. These are too few for a pass.", "A lower arrangement may exist. A fragment that is no step's reactant has seldom had such a start.", "Of 161 random states and tops on covered faces, a search twice as long from another seed found one lower by over 0.1 eV for 29 (18%), by 1.12 eV at most, and only a higher one for 25. It found one for 1 of the 2 that had none.", "In 14 random cases with no spin in the narrower cells, VASP's r²SCAN+rVV10 gave the saddles' heights over their two ends within 0.008 eV of this program's on average (1.0% of their mean size), and 0.04 eV at worst."], "search": "The learned potential PET-MAD relaxed 56 starts, and then 32 changes to the lowest. Some were set aside, as two spectators came within bonding distance (1 start). Another learned potential relaxed the lowest again. DFT relaxed 5 of the proposed structures.", "reaction": "0.5 H2(g) → H*", "its_energy_eV": {"covered": {"rev-vdW-DF2": -0.18, "r²SCAN+rVV10": -0.3, "optB88-vdW": -0.11, "RPBE": 0.04, "range": "0.34 eV, 216% of their mean size (0.19 eV without RPBE)", "signs": "differ, but only by RPBE's"}, "clean": {"rev-vdW-DF2": -0.62, "r²SCAN+rVV10": -0.73, "optB88-vdW": -0.56, "RPBE": -0.47}}, "rise_from_the_clean_face_eV": {"rev-vdW-DF2": 0.44, "r²SCAN+rVV10": 0.43, "optB88-vdW": 0.45, "RPBE": 0.51, "range": "0.08 eV, 17% of their mean size (0.02 eV without RPBE)", "signs": "agree"}, "in_rev-vdW-DF2": {"bonded": "H to 3 Ru", "bonded_on_the_clean_face": "H to 3 Ru", "bonds_to_the_slab_Å": {"H1–Ru(s)": [1.81, 1.89, 1.92]}, "bader_charge_e": -0.2, "work_function_eV": {"the_layer_alone": 2.71, "with_it": 2.68}, "wavenumbers_cm-1": "681 876 1248", "to_the_nearest_spectators_Å": ["H1–N(l) 2.63", "H1–N(l) 2.71", "H1–N(l) 2.72"], "structure_Å": "H1 0.00 0.00 0.81; Ru(s) -1.38 -0.78 -0.20; Ru(s) 1.39 -0.83 -0.23; Ru(s) 0.00 1.57 -0.09; N(l) -1.37 -2.22 1.16; N(l) 1.41 2.29 1.11; N(l) 1.50 -2.25 1.16"}, "run_times": ["a search for a fragment's layers with the learned potential PET-MAD (104 atoms): 1,012 s on 16 vCPUs (AMD EPYC).", "anneals by molecular dynamics, and relaxations with a learned potential, and not DFT (84 atoms): 112 s on one shared H100.", "relaxations with a learned potential, and not DFT, 2 runs (84 to 85 atoms): 1 s each on one shared H100.", "rev-vdW-DF2 relaxation of a slab in our DFT code, 10 runs (84 to 85 atoms): 34 to 63 s each on 16 vCPUs (AMD EPYC).", "rev-vdW-DF2 single point on a slab in our DFT code, with a search for lower electronic states, 3 runs (84 to 85 atoms): 15 to 219 s each on 16 vCPUs (AMD EPYC).", "a search for a fragment's poses with the learned potential PET-MAD (65 atoms): 41 s on 16 vCPUs (AMD EPYC).", "a search for a fragment's poses among spectators with the learned potential PET-MAD (85 atoms): 105 s on 16 vCPUs (AMD EPYC).", "r²SCAN+rVV10 single point on a slab in our DFT code, with a search for lower electronic states, 2 runs (84 to 85 atoms): 104 to 114 s each on 16 vCPUs (AMD EPYC).", "optB88-vdW single point on a slab in our DFT code, with a search for lower electronic states, 2 runs (84 to 85 atoms): 36 to 39 s each on 16 vCPUs (AMD EPYC).", "RPBE single point on a slab in our DFT code, with a search for lower electronic states, 2 runs (84 to 85 atoms): 31 to 34 s each on 16 vCPUs (AMD EPYC).", "rev-vdW-DF2 force constants of an adsorbate by finite differences in our DFT code (85 atoms): 65 s on 16 vCPUs (AMD EPYC)."]}